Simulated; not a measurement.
{"series": "XPS lines: Impurities in place of O at interface 1, in a stack of monoclinic ZrO₂(010) between TiN(001) electrodes with 5.5 more O per nm², by the element", "what_changes": "the element. The atom with the hole differs too, as each member says", "about": "These values are gathered from the members' own records, and the series may have further members that aren't given here. A pair of members is compared in the methods that have both. The methods disagree on it if two put it in opposite orders, each by more than any stated margin, and it's otherwise too close to tell if one is within that margin. Signs are counted likewise. A percentage is null where the mean size is within the margin. Agreement between methods doesn't show that they're right.", "quantities": [{"quantity": "the change that the defect makes in an atom's N 1s binding energy, in eV", "methods_and_checks": ["XPS binding energies by ΔSCF in VASP 6.6.1, with plane waves to 420 eV and PAW potentials, in the meta-GGA r²SCAN, the meta-GGA LAK and the GGA PBEsol, each self-consistent. A binding energy is the total energy with one core electron taken from one atom, less the ground state's, with the atoms held. The valence electrons relax about the hole. The hole is spherical and has no spin, and the other core electrons are frozen, so there are no multiplets, spin–orbit splittings, satellites or widths. The structures were relaxed beforehand in our DFT code's r²SCAN. The runs have the one k-point (¼, ¼, 0), 0.2 eV of Gaussian smearing and no spin. The electron goes to the Fermi level, so the cell stays neutral. The hole's periodic images are removed by this study's own model of a Gaussian charge between grounded plates, with the oxide's calculated optical permittivity. The metal's electrons screen the hole, partly on its own atom, whose gain is counted in the bands within about 1 eV of the Fermi level. Holes are made only in the metal and within about 5.5 Å of it, since in so small a cell a further one and its images can pull the oxide's conduction band down to the Fermi level. The defect has the lowest form that a search found near its site, from starts that were built by rule or proposed by learned potentials. It's named as it was built, and its bonds show what it became. Only a few of the added and near atoms have a hole. Most near ones were picked for a bond to an added atom or for the largest change of their potential in our DFT code, so they aren't typical. The Fermi level sets its charge. Its own images are removed by that model too, with the static permittivity and a charge that is fitted to the far atoms' levels. Each binding energy is calculated as a difference from the same line in a gas, and put on an absolute scale by the measured N 1s at 405.56 eV in NH₃ (as given in Huang, J. Chem. Theory Comput., 20, 7990, 2024). A shift uses no measured value. Against measurements, this study's HSE06 values (r²SCAN's at metals) were off on average by 0.32 eV (28.4%) in 55 shifts of atoms at interfaces or defects (with the right sign in 50 of the 51 of 0.3 eV or more), 0.33 eV (12.1%) in 16 shifts between layers (with the right sign in 16 of the 16 of 0.3 eV or more) and 0.42 eV (42% of a typical shift of 1 eV) in 38 lines counted from another element's or from a metal's Fermi level. Our marks are 25% with nine right signs in ten for each of the first two groups, and 0.5 eV for the third. By those, the first misses. Without GeO₂'s values, whose miss led us to change Ge's PAW file, the first group was 0.29 eV (26.6%) off, and the first misses. 49 more measured values have no calculated one. A measured peak's assignment to a bonding is itself often inferred, and some were measured on another shell, as Ga's and Ge's 3d. As a test of the frozen core, HSE06's shifts between gas molecules were set against all-electron ΔSCF in PySCF: N 1s was, on average over 5 shifts, 0.07 eV (2%) off. Each value is one atom's, in one small model, and atoms of one bonding differ by a few tenths of an eV in a glass. The core is frozen but for the hole."], "members": [{"member": "C in place of O (built at O124), 0.8 Å outside the electrode's outer plane at interface 1: N102, bonded to the added C, with bonds to four Ti and one C", "note": "With the defect, C301 lies 2.5 Å from the site of O124, on which it was put; 14 bonds beyond the defect's own atoms have formed or broken, so the changes include a rearrangement of the stack.", "r²SCAN": 1.24, "LAK": 1.26, "PBEsol": 1.17}, {"member": "N in place of O (built at O124), 0.7 Å outside the electrode's outer plane at interface 1: N102, bonded to the added N, with bonds to three Ti and one N", "note": "With the defect, N301 lies 2.4 Å from the site of O124, on which it was put; 16 bonds beyond the defect's own atoms have formed or broken, so the changes include a rearrangement of the stack.", "r²SCAN": 1.0, "LAK": 1.01, "PBEsol": 0.93}], "agreement": {"margin": 0.1, "all methods": {"on_each_member's_sign": {"agree": 2, "disagree": 0}, "on_each_pair's_order": {"agree": 1, "disagree": 0}}, "LAK against r²SCAN": {"on_each_member's_sign": {"agree": 2, "disagree": 0}, "on_each_pair's_order": {"agree": 1, "disagree": 0}, "mean_difference": 0.015, "mean_absolute_difference_as_percent_of_the_mean_size": 1.3, "mean_absolute_difference_in_changes_between_members_as_percent_of_their_mean_size": 4.2}, "PBEsol against r²SCAN": {"on_each_member's_sign": {"agree": 2, "disagree": 0}, "on_each_pair's_order": {"agree": 1, "disagree": 0}, "mean_difference": -0.07, "mean_absolute_difference_as_percent_of_the_mean_size": 6.2, "mean_absolute_difference_in_changes_between_members_as_percent_of_their_mean_size": 0.0}}}, {"quantity": "the change that the defect makes in an atom's Ti 2p binding energy, in eV", "methods_and_checks": ["XPS binding energies by ΔSCF in VASP 6.6.1, with plane waves to 420 eV and PAW potentials, in the meta-GGA r²SCAN, the meta-GGA LAK and the GGA PBEsol, each self-consistent. A binding energy is the total energy with one core electron taken from one atom, less the ground state's, with the atoms held. The valence electrons relax about the hole. The hole is spherical and has no spin, and the other core electrons are frozen, so there are no multiplets, spin–orbit splittings, satellites or widths. The structures were relaxed beforehand in our DFT code's r²SCAN. The runs have the one k-point (¼, ¼, 0), 0.2 eV of Gaussian smearing and no spin. The electron goes to the Fermi level, so the cell stays neutral. The hole's periodic images are removed by this study's own model of a Gaussian charge between grounded plates, with the oxide's calculated optical permittivity. The metal's electrons screen the hole, partly on its own atom, whose gain is counted in the bands within about 1 eV of the Fermi level. Holes are made only in the metal and within about 5.5 Å of it, since in so small a cell a further one and its images can pull the oxide's conduction band down to the Fermi level. The defect has the lowest form that a search found near its site, from starts that were built by rule or proposed by learned potentials. It's named as it was built, and its bonds show what it became. Only a few of the added and near atoms have a hole. Most near ones were picked for a bond to an added atom or for the largest change of their potential in our DFT code, so they aren't typical. The Fermi level sets its charge. Its own images are removed by that model too, with the static permittivity and a charge that is fitted to the far atoms' levels. Each binding energy is calculated as a difference from the same line in a gas, and put on an absolute scale by the measured Ti 2p₃/₂ at 465.4 eV in TiCl₄ (as given in Kahk, Faraday Discuss., 236, 364, 2022). A shift uses no measured value. Against measurements, this study's HSE06 values (r²SCAN's at metals) were off on average by 0.32 eV (28.4%) in 55 shifts of atoms at interfaces or defects (with the right sign in 50 of the 51 of 0.3 eV or more), 0.33 eV (12.1%) in 16 shifts between layers (with the right sign in 16 of the 16 of 0.3 eV or more) and 0.42 eV (42% of a typical shift of 1 eV) in 38 lines counted from another element's or from a metal's Fermi level. Our marks are 25% with nine right signs in ten for each of the first two groups, and 0.5 eV for the third. By those, the first misses. Without GeO₂'s values, whose miss led us to change Ge's PAW file, the first group was 0.29 eV (26.6%) off, and the first misses. 49 more measured values have no calculated one. A measured peak's assignment to a bonding is itself often inferred, and some were measured on another shell, as Ga's and Ge's 3d. As a test of the frozen core, HSE06's shifts between gas molecules were set against all-electron ΔSCF in PySCF: Ti 2p was, in one shift, 0.29 eV (7%) too large. Each value is one atom's, in one small model, and atoms of one bonding differ by a few tenths of an eV in a glass. The core is frozen but for the hole."], "members": [{"member": "C in place of O (built at O124), 0.8 Å outside the electrode's outer plane at interface 1: Ti114, 3.1 Å from the defect's centre, with bonds to five N and one O", "note": "With the defect, C301 lies 2.5 Å from the site of O124, on which it was put; 14 bonds beyond the defect's own atoms have formed or broken, so the changes include a rearrangement of the stack.", "r²SCAN": -0.62, "LAK": -0.61, "PBEsol": -0.61}, {"member": "Cl in place of O (built at O124), 2.1 Å into the monoclinic ZrO₂(010) from the electrode's outer plane at interface 1: Ti114, bonded to the added Cl, with bonds to five N, one Cl and one O", "r²SCAN": -0.65, "LAK": -0.68, "PBEsol": -0.57}, {"member": "F in place of O (built at O124), 2.0 Å into the monoclinic ZrO₂(010) from the electrode's outer plane at interface 1: Ti114, bonded to the added F, with bonds to five N, one F and one O", "r²SCAN": -0.24, "LAK": -0.26, "PBEsol": -0.17}, {"member": "H in place of O (built at O124), 2.0 Å into the monoclinic ZrO₂(010) from the electrode's outer plane at interface 1: Ti114, 4.2 Å from the defect's centre, with bonds to five N and one O", "note": "With the defect, H301 lies 2.8 Å from the site of O124, on which it was put; 10 bonds beyond the defect's own atoms have formed or broken, so the changes include a rearrangement of the stack.", "r²SCAN": -0.59, "LAK": -0.6, "PBEsol": -0.54}, {"member": "N in place of O (built at O124), 0.7 Å outside the electrode's outer plane at interface 1: Ti114, 2.9 Å from the defect's centre, with bonds to five N and one O", "note": "With the defect, N301 lies 2.4 Å from the site of O124, on which it was put; 16 bonds beyond the defect's own atoms have formed or broken, so the changes include a rearrangement of the stack.", "r²SCAN": -0.56, "LAK": -0.56, "PBEsol": -0.56}], "agreement": {"margin": 0.1, "all methods": {"on_each_member's_sign": {"agree": 5, "disagree": 0}, "on_each_pair's_order": {"agree": 4, "disagree": 0, "too_close_to_tell": 6}}, "LAK against r²SCAN": {"on_each_member's_sign": {"agree": 5, "disagree": 0}, "on_each_pair's_order": {"agree": 4, "disagree": 0, "too_close_to_tell": 6}, "mean_difference": -0.01, "mean_absolute_difference_as_percent_of_the_mean_size": 2.6, "mean_absolute_difference_in_changes_between_members_as_percent_of_their_mean_size": 11.4}, "PBEsol against r²SCAN": {"on_each_member's_sign": {"agree": 5, "disagree": 0}, "on_each_pair's_order": {"agree": 4, "disagree": 0, "too_close_to_tell": 6}, "mean_difference": 0.042, "mean_absolute_difference_as_percent_of_the_mean_size": 7.9, "mean_absolute_difference_in_changes_between_members_as_percent_of_their_mean_size": 25.0}}}, {"quantity": "the change that the defect makes in an atom's Zr 3d binding energy, in eV", "methods_and_checks": ["XPS binding energies by ΔSCF in VASP 6.6.1, with plane waves to 420 eV and PAW potentials, in the meta-GGA r²SCAN, the meta-GGA LAK and the GGA PBEsol, each self-consistent. A binding energy is the total energy with one core electron taken from one atom, less the ground state's, with the atoms held. The valence electrons relax about the hole. The hole is spherical and has no spin, and the other core electrons are frozen, so there are no multiplets, spin–orbit splittings, satellites or widths. The structures were relaxed beforehand in our DFT code's r²SCAN. The runs have the one k-point (¼, ¼, 0), 0.2 eV of Gaussian smearing and no spin. The electron goes to the Fermi level, so the cell stays neutral. The hole's periodic images are removed by this study's own model of a Gaussian charge between grounded plates, with the oxide's calculated optical permittivity. The metal's electrons screen the hole, partly on its own atom, whose gain is counted in the bands within about 1 eV of the Fermi level. Holes are made only in the metal and within about 5.5 Å of it, since in so small a cell a further one and its images can pull the oxide's conduction band down to the Fermi level. The defect has the lowest form that a search found near its site, from starts that were built by rule or proposed by learned potentials. It's named as it was built, and its bonds show what it became. Only a few of the added and near atoms have a hole. Most near ones were picked for a bond to an added atom or for the largest change of their potential in our DFT code, so they aren't typical. The Fermi level sets its charge. Its own images are removed by that model too, with the static permittivity and a charge that is fitted to the far atoms' levels. Each binding energy is calculated as a difference from the same line in a gas. A shift uses no measured value. Against measurements, this study's HSE06 values (r²SCAN's at metals) were off on average by 0.32 eV (28.4%) in 55 shifts of atoms at interfaces or defects (with the right sign in 50 of the 51 of 0.3 eV or more), 0.33 eV (12.1%) in 16 shifts between layers (with the right sign in 16 of the 16 of 0.3 eV or more) and 0.42 eV (42% of a typical shift of 1 eV) in 38 lines counted from another element's or from a metal's Fermi level. Our marks are 25% with nine right signs in ten for each of the first two groups, and 0.5 eV for the third. By those, the first misses. Without GeO₂'s values, whose miss led us to change Ge's PAW file, the first group was 0.29 eV (26.6%) off, and the first misses. 49 more measured values have no calculated one. A measured peak's assignment to a bonding is itself often inferred, and some were measured on another shell, as Ga's and Ge's 3d. As a test of the frozen core, HSE06's shifts between gas molecules were set against all-electron ΔSCF in PySCF: Zr 3d was, in one shift, 0.09 eV (4%) too large. Each value is one atom's, in one small model, and atoms of one bonding differ by a few tenths of an eV in a glass. The core is frozen but for the hole."], "members": [{"member": "C in place of O (built at O124), 0.8 Å outside the electrode's outer plane at interface 1: Zr136, 4.0 Å from the defect's centre, with bonds to eight O", "note": "With the defect, C301 lies 2.5 Å from the site of O124, on which it was put; 14 bonds beyond the defect's own atoms have formed or broken, so the changes include a rearrangement of the stack. In r²SCAN, LAK and PBEsol the hole on Zr136 with the defect takes much of an electron from the metal, so its line is a well-screened state's, up to about 1 eV under the poorly screened one. In r²SCAN, LAK and PBEsol the hole on Zr136 in the clean stack takes much of an electron from the metal, so its line is a well-screened state's, up to about 1 eV under the poorly screened one.", "r²SCAN": 0.15, "LAK": 0.15, "PBEsol": 0.15}, {"member": "Cl in place of O (built at O124), 2.1 Å into the monoclinic ZrO₂(010) from the electrode's outer plane at interface 1: Zr136, bonded to the added Cl, with bonds to six O and one Cl", "note": "In r²SCAN, LAK and PBEsol the hole on Zr136 with the defect takes much of an electron from the metal, so its line is a well-screened state's, up to about 1 eV under the poorly screened one. In r²SCAN, LAK and PBEsol the hole on Zr136 in the clean stack takes much of an electron from the metal, so its line is a well-screened state's, up to about 1 eV under the poorly screened one.", "r²SCAN": -0.07, "LAK": -0.07, "PBEsol": -0.08}, {"member": "F in place of O (built at O124), 2.0 Å into the monoclinic ZrO₂(010) from the electrode's outer plane at interface 1: Zr136, bonded to the added F, with bonds to six O and one F", "note": "In r²SCAN, LAK and PBEsol the hole on Zr136 with the defect takes much of an electron from the metal, so its line is a well-screened state's, up to about 1 eV under the poorly screened one. In r²SCAN, LAK and PBEsol the hole on Zr136 in the clean stack takes much of an electron from the metal, so its line is a well-screened state's, up to about 1 eV under the poorly screened one.", "r²SCAN": 0.15, "LAK": 0.14, "PBEsol": 0.16}, {"member": "H in place of O (built at O124), 2.0 Å into the monoclinic ZrO₂(010) from the electrode's outer plane at interface 1: Zr136, 3.2 Å from the defect's centre, with bonds to eight O", "note": "With the defect, H301 lies 2.8 Å from the site of O124, on which it was put; 10 bonds beyond the defect's own atoms have formed or broken, so the changes include a rearrangement of the stack. In r²SCAN, LAK and PBEsol the hole on Zr136 with the defect takes much of an electron from the metal, so its line is a well-screened state's, up to about 1 eV under the poorly screened one. In r²SCAN, LAK and PBEsol the hole on Zr136 in the clean stack takes much of an electron from the metal, so its line is a well-screened state's, up to about 1 eV under the poorly screened one.", "r²SCAN": 0.17, "LAK": 0.16, "PBEsol": 0.18}, {"member": "N in place of O (built at O124), 0.7 Å outside the electrode's outer plane at interface 1: Zr130, bonded to the added N, with bonds to six O and one N", "note": "With the defect, N301 lies 2.4 Å from the site of O124, on which it was put; 16 bonds beyond the defect's own atoms have formed or broken, so the changes include a rearrangement of the stack. In r²SCAN, LAK and PBEsol the hole on Zr130 with the defect takes much of an electron from the metal, so its line is a well-screened state's, up to about 1 eV under the poorly screened one. In r²SCAN, LAK and PBEsol the hole on Zr130 in the clean stack takes much of an electron from the metal, so its line is a well-screened state's, up to about 1 eV under the poorly screened one.", "r²SCAN": 0.1, "LAK": 0.07, "PBEsol": 0.12}], "agreement": {"margin": 0.1, "all methods": {"on_each_member's_sign": {"agree": 3, "disagree": 0, "too_close_to_tell": 2}, "on_each_pair's_order": {"agree": 4, "disagree": 0, "too_close_to_tell": 6}}, "LAK against r²SCAN": {"on_each_member's_sign": {"agree": 3, "disagree": 0, "too_close_to_tell": 2}, "on_each_pair's_order": {"agree": 4, "disagree": 0, "too_close_to_tell": 6}, "mean_difference": -0.01, "mean_absolute_difference_as_percent_of_the_mean_size": 7.8, "mean_absolute_difference_in_changes_between_members_as_percent_of_their_mean_size": 13.2}, "PBEsol against r²SCAN": {"on_each_member's_sign": {"agree": 3, "disagree": 0, "too_close_to_tell": 2}, "on_each_pair's_order": {"agree": 4, "disagree": 0, "too_close_to_tell": 6}, "mean_difference": 0.006, "mean_absolute_difference_as_percent_of_the_mean_size": 7.8, "mean_absolute_difference_in_changes_between_members_as_percent_of_their_mean_size": 13.2}}}, {"quantity": "the change that the defect makes in an atom's O 1s binding energy, in eV", "methods_and_checks": ["XPS binding energies by ΔSCF in VASP 6.6.1, with plane waves to 420 eV and PAW potentials, in the meta-GGA r²SCAN, the meta-GGA LAK and the GGA PBEsol, each self-consistent. A binding energy is the total energy with one core electron taken from one atom, less the ground state's, with the atoms held. The valence electrons relax about the hole. The hole is spherical and has no spin, and the other core electrons are frozen, so there are no multiplets, spin–orbit splittings, satellites or widths. The structures were relaxed beforehand in our DFT code's r²SCAN. The runs have the one k-point (¼, ¼, 0), 0.2 eV of Gaussian smearing and no spin. The electron goes to the Fermi level, so the cell stays neutral. The hole's periodic images are removed by this study's own model of a Gaussian charge between grounded plates, with the oxide's calculated optical permittivity. The metal's electrons screen the hole, partly on its own atom, whose gain is counted in the bands within about 1 eV of the Fermi level. Holes are made only in the metal and within about 5.5 Å of it, since in so small a cell a further one and its images can pull the oxide's conduction band down to the Fermi level. The defect has the lowest form that a search found near its site, from starts that were built by rule or proposed by learned potentials. It's named as it was built, and its bonds show what it became. Only a few of the added and near atoms have a hole. Most near ones were picked for a bond to an added atom or for the largest change of their potential in our DFT code, so they aren't typical. The Fermi level sets its charge. Its own images are removed by that model too, with the static permittivity and a charge that is fitted to the far atoms' levels. Each binding energy is calculated as a difference from the same line in a gas, and put on an absolute scale by the measured O 1s at 539.9 eV in H₂O (as given in Huang, J. Chem. Theory Comput., 20, 7990, 2024). A shift uses no measured value. Against measurements, this study's HSE06 values (r²SCAN's at metals) were off on average by 0.32 eV (28.4%) in 55 shifts of atoms at interfaces or defects (with the right sign in 50 of the 51 of 0.3 eV or more), 0.33 eV (12.1%) in 16 shifts between layers (with the right sign in 16 of the 16 of 0.3 eV or more) and 0.42 eV (42% of a typical shift of 1 eV) in 38 lines counted from another element's or from a metal's Fermi level. Our marks are 25% with nine right signs in ten for each of the first two groups, and 0.5 eV for the third. By those, the first misses. Without GeO₂'s values, whose miss led us to change Ge's PAW file, the first group was 0.29 eV (26.6%) off, and the first misses. 49 more measured values have no calculated one. A measured peak's assignment to a bonding is itself often inferred, and some were measured on another shell, as Ga's and Ge's 3d. Of the shifts in the first two groups, O's 12 were 0.50 eV (32.1%) off. As a test of the frozen core, HSE06's shifts between gas molecules were set against all-electron ΔSCF in PySCF: O 1s was, on average over 15 shifts, 0.02 eV (1%) off. Each value is one atom's, in one small model, and atoms of one bonding differ by a few tenths of an eV in a glass. The core is frozen but for the hole."], "members": [{"member": "Cl in place of O (built at O124), 2.1 Å into the monoclinic ZrO₂(010) from the electrode's outer plane at interface 1: O142, 2.8 Å from the defect's centre, with bonds to four Zr", "r²SCAN": -0.29, "LAK": -0.29, "PBEsol": -0.28}, {"member": "F in place of O (built at O124), 2.0 Å into the monoclinic ZrO₂(010) from the electrode's outer plane at interface 1: O289, 2.7 Å from the defect's centre, with bonds to two Ti and one Zr", "r²SCAN": 0.12, "LAK": 0.12, "PBEsol": 0.11}, {"member": "H in place of O (built at O124), 2.0 Å into the monoclinic ZrO₂(010) from the electrode's outer plane at interface 1: O289, bonded to the added H, with bonds to one H, one Ti and one Zr", "note": "With the defect, H301 lies 2.8 Å from the site of O124, on which it was put; 10 bonds beyond the defect's own atoms have formed or broken, so the changes include a rearrangement of the stack.", "r²SCAN": 1.26, "LAK": 1.36, "PBEsol": 1.1}], "agreement": {"margin": 0.1, "all methods": {"on_each_member's_sign": {"agree": 3, "disagree": 0}, "on_each_pair's_order": {"agree": 3, "disagree": 0}}, "LAK against r²SCAN": {"on_each_member's_sign": {"agree": 3, "disagree": 0}, "on_each_pair's_order": {"agree": 3, "disagree": 0}, "mean_difference": 0.0333, "mean_absolute_difference_as_percent_of_the_mean_size": 6.0, "mean_absolute_difference_in_changes_between_members_as_percent_of_their_mean_size": 6.5}, "PBEsol against r²SCAN": {"on_each_member's_sign": {"agree": 3, "disagree": 0}, "on_each_pair's_order": {"agree": 3, "disagree": 0}, "mean_difference": -0.0533, "mean_absolute_difference_as_percent_of_the_mean_size": 10.8, "mean_absolute_difference_in_changes_between_members_as_percent_of_their_mean_size": 11.0}}}]}